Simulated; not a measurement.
{"step": "CoH* → Co* + H*", "face": "CoSi₂(110)", "about": "Part of a network of reactions for the thermal atomic layer deposition of CoSi2 on itself. The slab was cut from the crystal at rev-vdW-DF2's lattice (a = 5.349 Å), and is 7.6 Å thick, with its lowest 60% of atoms held and Co and Si outermost. In rev-vdW-DF2 its surface energy is 16% above that of the lowest face that was tried, (111), at chemical potentials midway between those of the film's equilibria with its two neighbouring solids. In rev-vdW-DF2's tests of this slab with Cl, CO and an adatom, a finer k-mesh than the energies' moved an energy of adsorption by up to 0.03 eV (1.8%), a wider cell (where the site was the same) by 0.02 eV (1.3%), and more held layers by 0.03 eV (1.8%), where the percentages are of those energies' mean size.", "method": "Plane-wave PAW DFT in our DFT code. rev-vdW-DF2 made the structures and vibrations, from starts that learned potentials proposed, and r²SCAN+rVV10, optB88-vdW and RPBE are single points on those structures. optB88-vdW is close kin to rev-vdW-DF2, so their agreement shows little, and RPBE has no dispersion, so it binds large fragments too weakly. A star marks what is adsorbed. Each fragment is alone in its cell on a clean face, where a film that grows is crowded and rough. Energies are electronic, with no zero-point energy unless they say so. The slab is Co30Si60, with its lowest 54 atoms held, in a cell of 1.21 nm² by 22.5 Å, with a dipole correction. Its k-mesh is 2×2 shifted for structures and 3×3 shifted for energies, which are extrapolated from a Gaussian smearing of 0.2 eV. Each energy had a search for lower electronic states. rev-vdW-DF2's also tested for a magnet, and the other methods have spin only where it found one. Wavenumbers are with the slab held still, so by the reduced mass the stretch of a bond to one of its atoms is too low, by up to about half where that atom is much the lighter. Reactants and products are each at their lowest found, and apart, from runs that aren't among those timed here. Atoms count as bonded within 1.22 times the sum of their covalent radii plus 0.1 Å, and hollows of different stacking aren't told apart.", "search": "The learned potential PET-MAD began 18 scans and 40 guesses with the bonds half made, and refined the lowest, which it also tried at 24 other places. Another learned potential climbed from 32 copies of the lowest tops. DFT tried 2 of the lowest paths, and a lower one may exist. Moves between sites and conformers are taken to be faster than the step. One calculator jumped between all these structures, which is the likely cause of any warning on its trajectory's energy.", "known_errors": ["Against 15 barriers of small molecules on Ru, Rh, Ir and NiAl, derived from measurements (three are those of functionals that match molecular beams, one of them RPBE), the mean absolute error was 0.41 eV (46% of the mean size) in rev-vdW-DF2, 0.50 (55%) in r²SCAN+rVV10, 0.35 (39%) in optB88-vdW and 0.16 (18%) in RPBE. On average rev-vdW-DF2 put the 7 from the gas 0.56 eV (77%) too low, the 5 splittings on the surface 0.29 eV (31%) too low and the 3 recombinations 0.28 eV (22%) too high. In rev-vdW-DF2, 29 differences between them of over 0.2 eV (0.87 on average) were 58% off, and 86% had the right sign. So rev-vdW-DF2 missed our pass mark (0.2 eV and 25%, with differences under 50% off and 85% right in sign). RPBE met it. Trends between faces are barely tested. No measured case had a halogen, a precursor or a large ligand, or was on Mo or a silicide.", "In all 26 whole reactions that were checked against tabulated enthalpies (of metal halides, carbonyls and RuO₄), all four methods put the way from the gaseous precursor to the film too far uphill, by a mean 1.6 to 1.9 eV a molecule (47% to 57% of the mean size). Their spread doesn't show this error, and how it's shared among the steps is unknown.", "A random 162 steps were searched again on PET-MAD alone, about three times as hard and from another seed. In rev-vdW-DF2 its top was over 0.1 eV lower (about 14% of a typical barrier) in 24, and that much higher in 11. Only 10 of the lower ones were converged saddles that lead to the products, and those were at most 0.5 eV lower.", "As a test of the program alone, VASP made r²SCAN+rVV10 single points on the same structures for 1099 steps of smaller fragments without spin. Its barriers differed from our DFT code's by a mean 0.004 eV (0.6% of their mean size), and by at most 0.03."], "outcome": "The top is a saddle that was converged on DFT's forces, with a negative curvature along its mode. DFT relaxations from its two sides gave the structures before and after it. Those could stop at 0.05 eV/Å, so either may be a shelf and no true minimum.", "top_above_the_reactants_eV": {"rev-vdW-DF2": 0.3, "r²SCAN+rVV10": 0.32, "optB88-vdW": 0.31, "RPBE": 0.3, "range": "0.02 eV, 7% of their mean size (0.02 eV without RPBE)"}, "reaction_energy_eV": {"rev-vdW-DF2": -0.13, "r²SCAN+rVV10": -0.18, "optB88-vdW": -0.14, "RPBE": -0.15, "range": "0.05 eV, 33% of their mean size (0.05 eV without RPBE)", "signs": "agree"}, "rates": {"about": "By transition-state theory, at kT/h over the highest in free energy of the top and the two sides, with no tunnelling, diffusion or count of equivalent paths. Where two fragments meet, a constant is per site, and is to be multiplied by both coverages. The adsorbate's atoms vibrate harmonically on a rigid slab, with imaginary modes and those under 50 cm⁻¹ raised to that, which understates the entropy of what is loosely bound.", "°C": [200, 300, 400], "forward": {"rev-vdW-DF2_zero_point_change_to_the_top_eV": -0.04, "rev-vdW-DF2_prefactor_over_the_top_at_300_°C_per_s": "6.2e+12", "log10_rate_constant_per_s": {"rev-vdW-DF2": [9.9, 10.4, 10.8], "r²SCAN+rVV10": [9.8, 10.3, 10.7], "optB88-vdW": [9.8, 10.4, 10.8], "RPBE": [10.0, 10.5, 10.9], "range": [0.2, 0.2, 0.2], "range_without_RPBE": [0.1, 0.1, 0.1]}}, "backward": {"rev-vdW-DF2_zero_point_change_to_the_top_eV": -0.05, "rev-vdW-DF2_prefactor_over_the_top_at_300_°C_per_s": "1.1e+13", "log10_rate_constant_per_s": {"rev-vdW-DF2": [8.9, 9.7, 10.3], "r²SCAN+rVV10": [8.2, 9.1, 9.7], "optB88-vdW": [8.7, 9.5, 10.1], "RPBE": [8.8, 9.6, 10.1], "range": [0.7, 0.6, 0.6], "range_without_RPBE": [0.7, 0.6, 0.6]}}}, "in_rev-vdW-DF2": {"apart": {"CoH*": "Co to 4 Co and 6 Si", "Co*": "Co to 4 Co and 6 Si", "H*": "H to 1 Co and 1 Si"}, "along_the_path": {"before": {"eV_against_the_top_on_the_structures_mesh": -0.18, "parting_Co1–H2_Å": 1.61, "bonded": "Co to 4 Co and 6 Si; H to 1 Co"}, "top": {"eV_against_the_top_on_the_structures_mesh": 0.0, "parting_Co1–H2_Å": 2.64, "bonded": "Co to 4 Co and 6 Si; H to 1 Co"}, "after": {"eV_against_the_top_on_the_structures_mesh": -0.34, "parting_Co1–H2_Å": 4.06, "bonded": "Co to 4 Co and 6 Si; H to 1 Co and 1 Si"}}, "at_the_top": {"bonds_to_the_slab_Å": {"Co1–Si(s)": [2.31, 2.34, 2.36, 2.36, 2.39, 2.41], "Co1–Co(s)": [2.59, 2.6, 2.62, 2.63], "H2–Co(s)": [1.55]}, "bader_charge_e": -0.48, "bader_charges_e": {"Co1": -0.23, "H2": -0.24}, "work_function_eV": {"clean": 5.09, "with_it": 5.11}, "d_band_centre_of_the_bonded_atoms_when_clean_eV": -1.32, "largest_move_of_a_slab_atom_Å": 0.13, "wavenumbers_cm-1": "144i 202 205 220 481 1658", "structure_Å": "Co1 0.00 0.00 -0.08; H2 -2.23 -0.07 1.34; Co(s) -0.66 1.76 -1.87; Co(s) 0.60 -1.76 -1.88; Si(s) 1.29 0.46 -1.94; Si(s) -1.33 -0.46 -1.94; Co(s) -2.48 -0.88 0.04; Co(s) 2.47 0.88 -0.01; Si(s) -1.97 1.37 0.08; Si(s) -0.66 -2.29 0.01; Si(s) 0.61 2.27 0.07; Si(s) 1.92 -1.37 0.05"}}, "run_times": ["a search for a fragment's poses with the learned potential PET-MAD (92 atoms): 183 s on 16 vCPUs (AMD EPYC).", "a search for a step's saddles with the learned potential PET-MAD (92 atoms): 934 s on 16 vCPUs (AMD EPYC).", "rev-vdW-DF2 search for a saddle and its ends in our DFT code, with the learned potential PET-MAD choosing the steps, 2 runs (92 atoms): 479 to 773 s each on 16 vCPUs (AMD EPYC, Intel Xeon).", "rev-vdW-DF2 relaxation of a slab in our DFT code (90 atoms): 25 s on 16 vCPUs (AMD EPYC).", "rev-vdW-DF2 single point on a slab in our DFT code, with a search for lower electronic states, 3 runs (90 to 92 atoms): 28 to 225 s each on 16 vCPUs (AMD EPYC).", "r²SCAN+rVV10 single point on a slab in our DFT code, with a search for lower electronic states, 2 runs (90 to 92 atoms): 117 to 234 s each on 16 vCPUs (AMD EPYC, Intel Xeon).", "optB88-vdW single point on a slab in our DFT code, with a search for lower electronic states, 2 runs (90 to 92 atoms): 46 to 65 s each on 16 vCPUs (Intel Xeon).", "RPBE single point on a slab in our DFT code, with a search for lower electronic states, 2 runs (90 to 92 atoms): 50 to 57 s each on 16 vCPUs (Intel Xeon).", "searches for saddles and their ends with a learned potential, and not DFT (92 atoms): 40 s on one shared H100.", "rev-vdW-DF2 force constants of an adsorbate by finite differences in our DFT code (92 atoms): 254 s on 16 vCPUs (Intel Xeon)."]}